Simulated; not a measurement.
{"material": "Si₀.₈₇₅Sn₀.₁₂₅/Si₀.₅Ge₀.₅ on Si₀.₅Ge₀.₅(110)", "family": "junctions of silicon, germanium and tin", "design": {"substrate": "Si0.5Ge0.5", "face": "110", "first": "Si0.875Sn0.125", "second": "Si0.5Ge0.5"}, "junction": "Si₀.₈₇₅Sn₀.₁₂₅/Si₀.₅Ge₀.₅ on Si₀.₅Ge₀.₅(110)", "substrate": "Si0.5Ge0.5", "face": "110", "method": "VASP. Each layer is strained to the substrate's lattice and relaxed in r²SCAN+rVV10. Its band edges are HSE06's, plus the shift that spin–orbit coupling gives the valence edge in r²SCAN. A superlattice of the two, relaxed in r²SCAN, lines them up. An alloy's conduction edge is the centre of its lowest unfolded valley. Its valence edge comes from the centre of its cell's three top levels, split again by the standard three-band formula, with its parents' calculated splitting under this strain and the cell's own strength of spin–orbit coupling.", "check_against_measurements": {"summary": "Against 19 measured junctions on (001), the barrier for holes missed by 0.10 eV on average, which passed narrowly. Most were measured by only one laboratory each, 17 have pure silicon as one side, and only three differ in tin, by up to 10%. The four barriers for electrons all join silicon to alloys with at most 35% germanium, so those in germanium-rich or tin alloys are unchecked, as are junctions of germanium with its tin alloys, the (110) face and the gaps.", "properties": {"barrier for holes": {"bar": "met", "least_change_taken_as_resolved": "0.2 eV"}, "barrier for electrons": {"bar": "missed, with only four measured junctions against the six needed, though those were 0.05 eV off on average", "least_change_taken_as_resolved": "0.2 eV"}}}, "limits": "The atoms are at rest and the interfaces abrupt. Each layer is taken as coherent and uniform, whether or not it could be grown so. This method's gaps are mostly too small, by up to about 0.3 eV in cubic III–V compounds, 0.5 in cubic II–VI ones and 0.9 in ZnO, so it can close a narrow gap that is really open. Against the centre of the top levels in cells of 256 atoms, in r²SCAN without spin–orbit coupling, an alloy's valence edge was mostly within 0.04 eV, but up to 0.12 too low in alloys of very unlike anions, whose highest, partly localised level lay up to 0.18 above it. The small cell also mixes the valleys, so the conduction edge can lie 0.3 eV above the cell's lowest level, and is then uncertain by about 0.1.", "definition": "A barrier is the step in energy that a carrier meets in passing from the first layer into the second, as the mean of the superlattice's two interfaces. For electrons it is the second layer's conduction edge less the first's, and for holes the first layer's valence edge less the second's.", "barriers_eV": {"HSE06": {"electrons": 0.238, "holes": -0.02}, "HSE06 with spin–orbit coupling": {"electrons": 0.238, "holes": -0.018}}, "alignment_as_calculated": "of type II, with electrons in the first layer and holes in the second, whose edges lie 0.75 eV apart, though its smaller barrier is near enough to zero for the method's error to change the type", "first_layer": {"material": "Si0.875Sn0.125", "cell": "one special quasirandom structure of 32 atoms", "unstrained_a_by_Vegards_law_A": 5.569, "mean_strain_in_plane_percent": -0.5, "strain_along_growth_axis_percent": 0.22, "mean_tensile_stress_in_plane_GPa": -0.8, "mean_bond_lengths_A": {"Si–Si": 2.367, "Si–Sn": 2.531, "Sn–Sn": 2.686}, "band_gap_eV": {"HSE06": 0.832, "HSE06 with spin–orbit coupling": 0.771}, "HSE06_valleys_above_conduction_edge_eV": {"Δ": [0.1, 0.1, 0.0], "X": [0.15, 0.19, 0.04], "L": [0.92, 0.9, 0.84, 0.82], "Γ": [1.85]}, "splitting_of_top_two_valence_bands_from_its_parents_under_this_strain_eV": 0.042, "small_cells_own_highest_level_above_the_valence_edge_eV": 0.063, "structure_before_relaxing": {"cell_A": [[7.836, 0.0, 0.0], [0.0, 11.082, 0.0], [0.0, 0.0, 7.9]], "symbols": ["Si", "Si", "Si", "Si", "Si", "Si", "Si", "Sn", "Si", "Si", "Si", "Si", "Si", "Sn", "Si", "Sn", "Si", "Si", "Si", "Si", "Si", "Si", "Si", "Si", "Si", "Si", "Si", "Si", "Si", "Si", "Sn", "Si"], "positions_A": [[0.0, 0.0, 0.987], [0.0, 1.385, 2.962], [1.959, 2.77, 2.962], [1.959, 4.156, 0.987], [0.0, 0.0, 4.937], [0.0, 1.385, 6.912], [1.959, 2.77, 6.912], [1.959, 4.156, 4.937], [0.0, 5.541, 0.987], [0.0, 6.926, 2.962], [1.959, 8.312, 2.962], [1.959, 9.697, 0.987], [0.0, 5.541, 4.937], [0.0, 6.926, 6.912], [1.959, 8.312, 6.912], [1.959, 9.697, 4.937], [3.918, 0.0, 0.987], [3.918, 1.385, 2.962], [5.877, 2.77, 2.962], [5.877, 4.156, 0.987], [3.918, 0.0, 4.937], [3.918, 1.385, 6.912], [5.877, 2.77, 6.912], [5.877, 4.156, 4.937], [3.918, 5.541, 0.987], [3.918, 6.926, 2.962], [5.877, 8.312, 2.962], [5.877, 9.697, 0.987], [3.918, 5.541, 4.937], [3.918, 6.926, 6.912], [5.877, 8.312, 6.912], [5.877, 9.697, 4.937]]}, "structure_after_relaxing": {"cell_A": [[7.836, 0.0, 0.0], [0.0, 11.082, 0.0], [0.0, 0.0, 7.893]], "symbols": ["Si", "Si", "Si", "Si", "Si", "Si", "Si", "Sn", "Si", "Si", "Si", "Si", "Si", "Sn", "Si", "Sn", "Si", "Si", "Si", "Si", "Si", "Si", "Si", "Si", "Si", "Si", "Si", "Si", "Si", "Si", "Sn", "Si"], "positions_A": [[0.003, 0.003, 1.009], [-0.017, 1.412, 2.923], [1.974, 2.654, 2.843], [1.975, 4.096, 1.025], [-0.083, 0.131, 4.913], [-0.038, 1.384, 6.945], [1.956, 2.678, 7.024], [1.971, 4.101, 4.901], [-0.01, 5.386, 1.12], [-0.041, 6.921, 2.908], [1.958, 8.21, 2.848], [1.985, 9.707, 1.016], [-0.114, 5.52, 4.785], [0.065, 6.819, 6.939], [2.084, 8.3, 7.034], [1.978, 9.705, 4.92], [3.928, 0.025, 1.028], [3.93, 1.408, 2.925], [5.852, 2.772, 2.94], [5.857, 4.117, 1.008], [4.007, 0.154, 4.899], [3.953, 1.387, 6.946], [5.875, 2.8, 6.928], [5.846, 4.133, 4.91], [3.926, 5.486, 1.013], [3.951, 6.926, 2.925], [5.873, 8.348, 2.93], [5.87, 9.819, 1.119], [4.007, 5.619, 4.919], [3.869, 6.827, 6.951], [5.777, 8.464, 6.907], [5.866, 9.837, 4.783]]}}, "second_layer": {"material": "Si0.5Ge0.5", "cell": "one special quasirandom structure of 32 atoms", "unstrained_a_by_Vegards_law_A": 5.541, "mean_strain_in_plane_percent": 0.0, "strain_along_growth_axis_percent": -0.19, "mean_tensile_stress_in_plane_GPa": 0.3, "mean_bond_lengths_A": {"Ge–Ge": 2.439, "Si–Ge": 2.397, "Si–Si": 2.359}, "band_gap_eV": {"HSE06": 1.05, "HSE06 with spin–orbit coupling": 0.991}, "HSE06_valleys_above_conduction_edge_eV": {"Δ": [0.02, 0.02, 0.0], "X": [0.17, 0.17, 0.13], "L": [0.42, 0.42, 0.44, 0.44], "Γ": [1.46]}, "splitting_of_top_two_valence_bands_from_its_parents_under_this_strain_eV": 0.0, "small_cells_own_highest_level_above_the_valence_edge_eV": 0.014, "structure_before_relaxing": {"cell_A": [[7.836, 0.0, 0.0], [0.0, 11.082, 0.0], [0.0, 0.0, 7.836]], "symbols": ["Ge", "Si", "Ge", "Ge", "Ge", "Si", "Si", "Si", "Ge", "Ge", "Si", "Ge", "Ge", "Ge", "Ge", "Si", "Si", "Si", "Si", "Ge", "Si", "Si", "Ge", "Si", "Si", "Ge", "Ge", "Ge", "Si", "Ge", "Si", "Si"], "positions_A": [[0.0, 0.0, 0.98], [0.0, 1.385, 2.939], [1.959, 2.77, 2.939], [1.959, 4.156, 0.98], [0.0, 0.0, 4.898], [0.0, 1.385, 6.857], [1.959, 2.77, 6.857], [1.959, 4.156, 4.898], [0.0, 5.541, 0.98], [0.0, 6.926, 2.939], [1.959, 8.312, 2.939], [1.959, 9.697, 0.98], [0.0, 5.541, 4.898], [0.0, 6.926, 6.857], [1.959, 8.312, 6.857], [1.959, 9.697, 4.898], [3.918, 0.0, 0.98], [3.918, 1.385, 2.939], [5.877, 2.77, 2.939], [5.877, 4.156, 0.98], [3.918, 0.0, 4.898], [3.918, 1.385, 6.857], [5.877, 2.77, 6.857], [5.877, 4.156, 4.898], [3.918, 5.541, 0.98], [3.918, 6.926, 2.939], [5.877, 8.312, 2.939], [5.877, 9.697, 0.98], [3.918, 5.541, 4.898], [3.918, 6.926, 6.857], [5.877, 8.312, 6.857], [5.877, 9.697, 4.898]]}, "structure_after_relaxing": {"cell_A": [[7.836, 0.0, 0.0], [0.0, 11.082, 0.0], [0.0, 0.0, 7.821]], "symbols": ["Ge", "Si", "Ge", "Ge", "Ge", "Si", "Si", "Si", "Ge", "Ge", "Si", "Ge", "Ge", "Ge", "Ge", "Si", "Si", "Si", "Si", "Ge", "Si", "Si", "Ge", "Si", "Si", "Ge", "Ge", "Ge", "Si", "Ge", "Si", "Si"], "positions_A": [[0.0, 0.056, 0.978], [-0.028, 1.412, 2.95], [1.974, 2.743, 2.963], [1.99, 4.135, 0.947], [-0.0, -0.003, 4.888], [0.028, 1.412, 6.826], [1.974, 2.744, 6.813], [1.989, 4.134, 4.916], [-0.0, 5.544, 0.978], [0.031, 6.956, 2.951], [1.977, 8.337, 2.963], [1.99, 9.72, 1.009], [0.0, 5.485, 4.888], [-0.031, 6.956, 6.825], [1.976, 8.337, 6.814], [1.989, 9.718, 4.86], [3.918, 0.052, 0.978], [3.946, 1.359, 2.947], [5.862, 2.744, 2.964], [5.846, 4.135, 1.008], [3.918, -0.002, 4.888], [3.89, 1.359, 6.829], [5.862, 2.743, 6.813], [5.847, 4.134, 4.86], [3.918, 5.541, 0.978], [3.887, 6.897, 2.948], [5.86, 8.337, 2.963], [5.846, 9.72, 0.946], [3.918, 5.487, 4.888], [3.949, 6.897, 6.828], [5.859, 8.337, 6.813], [5.847, 9.718, 4.916]]}}, "superlattice_before_relaxing": {"cell_A": [[7.836, 0.0, 0.0], [0.0, 11.082, 0.0], [0.0, 0.0, 31.427]], "symbols": ["Si", "Si", "Si", "Si", "Si", "Si", "Si", "Sn", "Si", "Si", "Si", "Si", "Si", "Sn", "Si", "Sn", "Si", "Si", "Si", "Si", "Si", "Si", "Si", "Si", "Si", "Si", "Si", "Si", "Si", "Si", "Sn", "Si", "Si", "Si", "Si", "Si", "Si", "Si", "Si", "Sn", "Si", "Si", "Si", "Si", "Si", "Sn", "Si", "Sn", "Si", "Si", "Si", "Si", "Si", "Si", "Si", "Si", "Si", "Si", "Si", "Si", "Si", "Si", "Sn", "Si", "Ge", "Si", "Ge", "Ge", "Ge", "Si", "Si", "Si", "Ge", "Ge", "Si", "Ge", "Ge", "Ge", "Ge", "Si", "Si", "Si", "Si", "Ge", "Si", "Si", "Ge", "Si", "Si", "Ge", "Ge", "Ge", "Si", "Ge", "Si", "Si", "Ge", "Si", "Ge", "Ge", "Ge", "Si", "Si", "Si", "Ge", "Ge", "Si", "Ge", "Ge", "Ge", "Ge", "Si", "Si", "Si", "Si", "Ge", "Si", "Si", "Ge", "Si", "Si", "Ge", "Ge", "Ge", "Si", "Ge", "Si", "Si"], "positions_A": [[0.003, 0.003, 1.009], [7.819, 1.412, 2.923], [1.974, 2.654, 2.843], [1.975, 4.096, 1.025], [7.753, 0.131, 4.913], [7.798, 1.384, 6.945], [1.956, 2.678, 7.024], [1.971, 4.101, 4.901], [7.826, 5.386, 1.12], [7.796, 6.921, 2.908], [1.958, 8.21, 2.848], [1.985, 9.707, 1.016], [7.722, 5.52, 4.785], [0.065, 6.819, 6.939], [2.084, 8.3, 7.034], [1.978, 9.705, 4.92], [3.928, 0.025, 1.028], [3.93, 1.408, 2.925], [5.852, 2.772, 2.94], [5.857, 4.117, 1.008], [4.007, 0.154, 4.899], [3.953, 1.387, 6.946], [5.875, 2.8, 6.928], [5.846, 4.133, 4.91], [3.926, 5.486, 1.013], [3.951, 6.926, 2.925], [5.873, 8.348, 2.93], [5.87, 9.819, 1.119], [4.007, 5.619, 4.919], [3.869, 6.827, 6.951], [5.777, 8.464, 6.907], [5.866, 9.837, 4.783], [0.003, 0.003, 8.902], [7.819, 1.412, 10.816], [1.974, 2.654, 10.736], [1.975, 4.096, 8.918], [7.753, 0.131, 12.806], [7.798, 1.384, 14.837], [1.956, 2.678, 14.916], [1.971, 4.101, 12.794], [7.826, 5.386, 9.013], [7.796, 6.921, 10.801], [1.958, 8.21, 10.741], [1.985, 9.707, 8.909], [7.722, 5.52, 12.677], [0.065, 6.819, 14.831], [2.084, 8.3, 14.927], [1.978, 9.705, 12.813], [3.928, 0.025, 8.921], [3.93, 1.408, 10.817], [5.852, 2.772, 10.832], [5.857, 4.117, 8.901], [4.007, 0.154, 12.792], [3.953, 1.387, 14.839], [5.875, 2.8, 14.82], [5.846, 4.133, 12.803], [3.926, 5.486, 8.906], [3.951, 6.926, 10.818], [5.873, 8.348, 10.823], [5.87, 9.819, 9.012], [4.007, 5.619, 12.812], [3.869, 6.827, 14.843], [5.777, 8.464, 14.8], [5.866, 9.837, 12.676], [0.0, 0.056, 16.763], [7.808, 1.412, 18.735], [1.974, 2.743, 18.748], [1.99, 4.135, 16.732], [0.0, 11.079, 20.674], [0.028, 1.412, 22.612], [1.974, 2.744, 22.598], [1.989, 4.134, 20.701], [7.836, 5.544, 16.763], [0.031, 6.956, 18.737], [1.977, 8.337, 18.749], [1.99, 9.72, 16.794], [0.0, 5.485, 20.674], [7.805, 6.956, 22.611], [1.976, 8.337, 22.599], [1.989, 9.718, 20.646], [3.918, 0.052, 16.763], [3.946, 1.359, 18.733], [5.862, 2.744, 18.749], [5.846, 4.135, 16.794], [3.918, 11.08, 20.674], [3.89, 1.359, 22.614], [5.862, 2.743, 22.599], [5.847, 4.134, 20.646], [3.918, 5.541, 16.763], [3.887, 6.897, 18.734], [5.86, 8.337, 18.748], [5.846, 9.72, 16.732], [3.918, 5.487, 20.674], [3.949, 6.897, 22.613], [5.859, 8.337, 22.598], [5.847, 9.718, 20.702], [0.0, 0.056, 24.584], [7.808, 1.412, 26.556], [1.974, 2.743, 26.569], [1.99, 4.135, 24.553], [0.0, 11.079, 28.494], [0.028, 1.412, 30.433], [1.974, 2.744, 30.419], [1.989, 4.134, 28.522], [7.836, 5.544, 24.584], [0.031, 6.956, 26.557], [1.977, 8.337, 26.57], [1.99, 9.72, 24.615], [0.0, 5.485, 28.494], [7.805, 6.956, 30.431], [1.976, 8.337, 30.42], [1.989, 9.718, 28.466], [3.918, 0.052, 24.584], [3.946, 1.359, 26.554], [5.862, 2.744, 26.57], [5.846, 4.135, 24.615], [3.918, 11.08, 28.494], [3.89, 1.359, 30.435], [5.862, 2.743, 30.42], [5.847, 4.134, 28.467], [3.918, 5.541, 24.584], [3.887, 6.897, 26.555], [5.86, 8.337, 26.569], [5.846, 9.72, 24.553], [3.918, 5.487, 28.494], [3.949, 6.897, 30.434], [5.859, 8.337, 30.419], [5.847, 9.718, 28.522]]}, "superlattice_after_relaxing": {"cell_A": [[7.836, 0.0, 0.0], [0.0, 11.082, 0.0], [0.0, 0.0, 31.427]], "symbols": ["Si", "Si", "Si", "Si", "Si", "Si", "Si", "Sn", "Si", "Si", "Si", "Si", "Si", "Sn", "Si", "Sn", "Si", "Si", "Si", "Si", "Si", "Si", "Si", "Si", "Si", "Si", "Si", "Si", "Si", "Si", "Sn", "Si", "Si", "Si", "Si", "Si", "Si", "Si", "Si", "Sn", "Si", "Si", "Si", "Si", "Si", "Sn", "Si", "Sn", "Si", "Si", "Si", "Si", "Si", "Si", "Si", "Si", "Si", "Si", "Si", "Si", "Si", "Si", "Sn", "Si", "Ge", "Si", "Ge", "Ge", "Ge", "Si", "Si", "Si", "Ge", "Ge", "Si", "Ge", "Ge", "Ge", "Ge", "Si", "Si", "Si", "Si", "Ge", "Si", "Si", "Ge", "Si", "Si", "Ge", "Ge", "Ge", "Si", "Ge", "Si", "Si", "Ge", "Si", "Ge", "Ge", "Ge", "Si", "Si", "Si", "Ge", "Ge", "Si", "Ge", "Ge", "Ge", "Ge", "Si", "Si", "Si", "Si", "Ge", "Si", "Si", "Ge", "Si", "Si", "Ge", "Ge", "Ge", "Si", "Ge", "Si", "Si"], "positions_A": [[-0.017, -0.022, 1.007], [7.797, 1.412, 2.896], [1.958, 2.658, 2.736], [1.954, 4.175, 0.954], [7.749, 0.149, 4.887], [7.796, 1.396, 6.913], [1.954, 2.687, 6.975], [1.975, 4.08, 4.828], [7.815, 5.521, 0.997], [7.784, 6.938, 2.875], [1.952, 8.209, 2.826], [1.953, 9.708, 1.005], [7.725, 5.507, 4.727], [0.069, 6.828, 6.872], [2.085, 8.316, 6.991], [1.979, 9.73, 4.878], [3.924, -0.036, 0.982], [3.943, 1.415, 2.844], [5.859, 2.802, 2.915], [5.873, 4.173, 1.007], [4.001, 0.191, 4.845], [3.952, 1.399, 6.906], [5.874, 2.808, 6.899], [5.841, 4.138, 4.891], [3.93, 5.514, 1.038], [3.953, 6.942, 2.932], [5.868, 8.367, 2.869], [5.872, 9.701, 0.936], [4.001, 5.618, 4.901], [3.863, 6.834, 6.919], [5.774, 8.471, 6.833], [5.856, 9.87, 4.714], [0.001, 0.008, 8.857], [7.82, 1.416, 10.766], [1.972, 2.665, 10.691], [1.973, 4.108, 8.869], [7.752, 0.126, 12.747], [7.796, 1.413, 14.742], [1.967, 2.655, 14.851], [1.975, 4.118, 12.753], [7.826, 5.402, 8.957], [7.798, 6.929, 10.75], [1.958, 8.22, 10.703], [1.984, 9.717, 8.87], [7.722, 5.533, 12.631], [0.06, 6.851, 14.777], [2.102, 8.29, 14.894], [1.982, 9.707, 12.784], [3.928, 0.031, 8.875], [3.93, 1.418, 10.771], [5.855, 2.778, 10.785], [5.858, 4.13, 8.862], [4.011, 0.153, 12.74], [3.966, 1.392, 14.78], [5.874, 2.808, 14.741], [5.846, 4.149, 12.744], [3.925, 5.495, 8.868], [3.951, 6.939, 10.77], [5.874, 8.353, 10.771], [5.87, 9.82, 8.952], [4.013, 5.629, 12.754], [3.882, 6.824, 14.786], [5.768, 8.486, 14.777], [5.864, 9.837, 12.63], [0.024, 0.08, 16.761], [7.833, 1.414, 18.757], [1.988, 2.739, 18.852], [2.011, 4.052, 16.807], [0.001, 11.064, 20.695], [0.03, 1.401, 22.64], [1.976, 2.735, 22.646], [1.989, 4.148, 20.77], [7.844, 5.409, 16.883], [0.043, 6.94, 18.769], [1.985, 8.339, 18.771], [2.026, 9.723, 16.807], [-0.001, 5.494, 20.729], [7.803, 6.949, 22.674], [1.976, 8.324, 22.642], [1.989, 9.698, 20.686], [3.92, 0.118, 16.808], [3.931, 1.357, 18.807], [5.856, 2.713, 18.772], [5.827, 4.074, 16.791], [3.922, 11.05, 20.721], [3.892, 1.348, 22.651], [5.864, 2.736, 22.625], [5.854, 4.126, 20.663], [3.913, 5.504, 16.738], [3.884, 6.877, 18.724], [5.862, 8.311, 18.818], [5.843, 9.843, 16.936], [3.925, 5.486, 20.694], [3.955, 6.889, 22.648], [5.862, 8.331, 22.669], [5.852, 9.692, 20.769], [0.001, 0.051, 24.625], [7.807, 1.408, 26.602], [1.976, 2.732, 26.614], [1.991, 4.122, 24.602], [-0.0, 11.083, 28.549], [0.032, 1.383, 30.526], [1.964, 2.762, 30.486], [1.986, 4.116, 28.564], [7.837, 5.53, 24.639], [0.029, 6.949, 26.609], [1.978, 8.33, 26.61], [1.992, 9.713, 24.654], [-0.001, 5.47, 28.542], [7.808, 6.927, 30.492], [1.962, 8.347, 30.46], [1.986, 9.716, 28.502], [3.918, 0.048, 24.626], [3.946, 1.35, 26.596], [5.859, 2.736, 26.616], [5.846, 4.122, 24.654], [3.914, 11.083, 28.542], [3.879, 1.355, 30.492], [5.865, 2.735, 30.502], [5.846, 4.113, 28.526], [3.919, 5.529, 24.623], [3.888, 6.885, 26.602], [5.858, 8.334, 26.623], [5.845, 9.718, 24.612], [3.915, 5.476, 28.553], [3.938, 6.897, 30.495], [5.866, 8.325, 30.463], [5.846, 9.717, 28.573]]}, "run_times": ["r²SCAN+rVV10 relaxation of a strained layer in VASP, 2 runs (32 atoms): 837 to 937 s each on 16 vCPUs (AMD EPYC).", "r²SCAN and HSE06 levels of a strained layer in VASP, 2 runs (32 atoms): 769 to 1,594 s each on 16 vCPUs (AMD EPYC, Intel Xeon).", "r²SCAN levels of a strained layer, without and with spin–orbit coupling, in VASP, 2 runs (32 atoms): 248 to 522 s each on 16 vCPUs (AMD EPYC, Intel Xeon).", "r²SCAN relaxation of the superlattice in VASP (128 atoms): 1,133 s on 60 vCPUs (AMD EPYC)."]}